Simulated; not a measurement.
{"formula": "La6Si2PBr3", "space_group": "C2/m", "property": "Bader charges", "method": {"name": "r²SCAN+rVV10, with Bader's analysis of the density", "program": "our DFT code", "known_error": "In our tests on over 100 crystals, our DFT code's and VASP's mean charges of an element differed by 0.01 e in the median, and by about 0.3 e at most, in perchlorates, where our DFT code's match a calculation with all the electrons."}, "notes": ["A Bader charge is not an oxidation state: in a salt it's usually smaller, and in an alloy it also counts how the atoms share the space.", "Our own script averages the atoms' charges, and gives any maximum of the density on a bond between two like atoms of a non-metal or metalloid to those atoms.", "Electrons between the atoms, as in an electride, count as an atom's unless the density has a maximum there."], "values": {"mean_charges_e": {"La": 1.44, "Si": -2.01, "P": -1.91, "Br": -0.91}, "mean_basin_volumes_Å3": {"La": 25.0, "Si": 35.1, "P": 32.2, "Br": 34.5}}, "structure": {"cell": {"a": 7.48, "b": 12.957, "c": 7.758, "beta": 108.76}, "sites": [["La", "4i", 0.2588, 0, 0.7848], ["La", "8j", 0.2369, 0.1655, 0.2148], ["Si", "4g", 0, 0.3335, 0], ["P", "2a", 0, 0, 0], ["Br", "2d", 0, 0.5, 0.5], ["Br", "4h", 0, 0.1684, 0.5]], "relaxed_in": "r²SCAN+rVV10", "starting_structure": "a calculated one from the Alexandria database"}, "ground_state": {"method": "r²SCAN+rVV10", "program": "our DFT code", "energy_above_hull_meV_per_atom": 0, "magnetic_order": "none"}, "run_times": {"this_property": ["Our DFT code, r²SCAN+rVV10 single point with Bader charges (12 atoms, 294 k-points): 31 s on 16 vCPUs (Intel Xeon)."]}}